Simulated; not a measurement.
{"formula": "CsRbCl6", "space_group": "P2/m", "property": "spin–orbit splittings at the band edges", "method": {"name": "r²SCAN with spin–orbit coupling", "program": "dft", "known_error": "In our tests on 11 semiconductors with no atom heavier than tellurium, r²SCAN's split-off energies were typically 5% under the measured ones (in Carrier and Wei, arXiv:cond-mat/0403409), while its gaps are usually too narrow, and its spin splittings have had only one test against measurement (Sakano et al., arXiv:1205.3005)."}, "notes": ["The bands, and so the gap, were made self-consistent with spin–orbit coupling, with no atom moved.", "The crystal has an inversion, which with time reversal keeps every level twofold, so no band's spins are split.", "Coordinates of k are in the reciprocal axes of the conventional cell.", "The remaining notes are on the crystal's structure and ground state.", "DFT overbinds the Cl₃⁻ ion. In our test of the free ion, Cl⁻ and Cl₂ bind by 1.07 eV in CCSD(T), but by 1.50 in r²SCAN and 1.29 in HSE06. So a crystal that holds it can seem more stable than it is, by about that difference for each ion. In our tests on three salts of Br₃⁻ and I₃⁻, which are measured from the solid halogens, r²SCAN and HSE06 differed by under 0.1 eV, against 0.6 to 0.7 for those of F₃⁻.", "The gap of a halide in r²SCAN+rVV10 is typically 25 to 35% too narrow, by our tests."], "values": {"r²SCAN_gap_without_the_coupling_eV": 2.69, "r²SCAN_gap_with_the_coupling_eV": 2.69, "valence_top_at": "zone-boundary point k = (0.5, 0.5, 0)", "conduction_bottom_at": "near k = (0.15, 0.01, 0.29)", "valence_spin_splitting_meV": 0, "valence_spin_splitting_coefficient_α_eV_Å": 0, "conduction_spin_splitting_meV": 0, "conduction_spin_splitting_coefficient_α_eV_Å": 0}, "structure": {"cell": {"a": 5.106, "b": 5.981, "c": 7.897, "beta": 104.02}, "sites": [["Cs", "1a", 0, 0, 0], ["Rb", "1h", 0.5, 0.5, 0.5], ["Cl", "1c", 0, 0, 0.5], ["Cl", "1e", 0.5, 0.5, 0], ["Cl", "2m", 0.412, 0, 0.6973], ["Cl", "2n", 0.0995, 0.5, 0.7891]], "relaxed_in": "r²SCAN+rVV10", "starting_structure": "a calculated one from the Open Quantum Materials Database"}, "ground_state": {"method": "r²SCAN+rVV10", "program": "dft", "energy_above_hull_meV_per_atom": 10, "magnetic_order": "none"}, "notes_on_the_results": {"notes": ["Without the coupling, neither edge is a threefold level that lies clear of the other bands, so no split-off energy is given.", "The remaining notes are on the crystal's structure and ground state.", "The crystal's relaxation began in space group P-1 with 8 atoms in the primitive cell, and ended within 0.03 Å of the higher symmetry of space group P2/m."]}, "run_times": {"this_property": ["r²SCAN single point (8 atoms, 48 k-points): 4 s on 4 vCPUs (AMD EPYC).", "r²SCAN single point (8 atoms, 192 k-points): 8 s on 16 vCPUs (Intel Xeon).", "r²SCAN single point with band energies (8 atoms, 48 k-points, bands at 155 k-points): 7 s on 16 vCPUs (Intel Xeon).", "r²SCAN single point with band energies, 2 runs (8 atoms, 48 k-points): 7 s (bands at 75 k-points) and 9 s (bands at 83 k-points) on 4 vCPUs (AMD EPYC).", "r²SCAN+SOC single point with band energies (8 atoms, 48 k-points, with a search for the band edges over many further k-points): 11 s on 16 vCPUs (Intel Xeon).", "Together these used 8.3 vCPU-minutes."]}}